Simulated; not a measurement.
{"formula": "Ag2Cr2SbS6", "space_group": "C2/m", "property": "magnetic ground state among collinear orders", "method": {"name": "r²SCAN", "program": "dft", "known_error": "On insulators without a U in our tests, it told rightly whether a magnet has a net moment or is an antiferromagnet in 124 of 135, missed measured ordered moments by 0.4 μB on average, and gave an order to 9 of 22 that really have none. Its competing phases and elements may have used one too. Put on one zero, their energies agreed within 0.13 meV per atom in nine of ten, but about one magnetic run in fifty ended in another state."}, "notes": ["The moments are spins alone, and a site's is that within a sphere whose radius is about 0.4 of its atom's shortest bond.", "A label such as S1 counts that element's sites, in the structure's order.", "The values with spin–orbit coupling rest on a further run, with no atom moved and the spins started along c. All the others leave it out."], "caution": "Some of these results are doubtful; see the notes after them.", "values": {"magnetic_order": "antiferromagnetic", "kind_of_order_is_decided_in_this_method": true, "net_moment_μB_per_formula_unit": 0.0, "site_moments_μB": {"Cr": [2.63, -2.63], "Sb": [0.08, -0.08], "S1": [0.14, -0.14], "S2": [0.09, -0.09]}, "with_spin_orbit": {"sizes_of_spin_moments_μB": {"Cr": 2.63}}, "without_it_on_the_same_k_points": {"sizes_of_spin_moments_μB": {"Cr": 2.63}}, "list_of_orders": [{"order": "the ground state's order (spins opposed in none of the Cr–Cr pairs at 3.48 Å, none at 3.70 Å and all at 7.59 Å)", "energy_meV_per_magnetic_atom": -3.0}, {"order": "parallel spins", "energy_meV_per_magnetic_atom": 0}, {"order": "spins opposed in none of the Cr–Cr pairs at 3.48 Å, all at 3.70 Å and all at 7.59 Å", "energy_meV_per_magnetic_atom": 74}, {"order": "spins opposed in none of the Cr–Cr pairs at 3.48 Å, all at 3.70 Å and none at 7.59 Å", "energy_meV_per_magnetic_atom": 75}, {"order": "spins opposed in all of the Cr–Cr pairs at 3.48 Å, half at 3.70 Å and all at 7.59 Å", "energy_meV_per_magnetic_atom": 141}]}, "structure": {"cell": {"a": 6.295, "b": 10.868, "c": 7.588, "beta": 105.7}, "sites": [["Ag", "4g", 0, 0.1767, 0], ["Cr", "4h", 0, 0.3398, 0.5], ["Sb", "2c", 0, 0, 0.5], ["S", "4i", 0.4135, 0, 0.6821], ["S", "8j", 0.1228, 0.1801, 0.3216]], "relaxed_in": "r²SCAN", "starting_structure": "a calculated one from the Alexandria database"}, "ground_state": {"method": "r²SCAN", "program": "dft", "energy_above_hull_meV_per_atom": 49}, "notes_on_the_results": {"notes": ["By their coarse meshes of k-points, the list's energies can be several meV off.", "Spins are parallel out to 7.39 Å, and opposed in all of the Cr–Cr pairs at 7.59 Å and in all at 7.64 Å. The spins form alternating (001) layers, 7.3 Å apart.", "This is the lowest state found from 13 collinear starts. The list's distances and energies, per Cr, are from rougher runs with fewer k-points, on the structure relaxed from parallel spins. With the full k-points, and relaxed only where that promised a gain, this state lies 3.0 meV per Cr below parallel spins. Relaxing this order promised next to no gain, so its structure is the one to which the parallel start relaxed. The list leaves out further states, from +144 up. In the list, the state at +141 is a metal.", "Without a U, the gap in r²SCAN of a compound with moments on an open d shell can be several times too narrow."]}}